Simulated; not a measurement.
{"material": "amorphous SiO₂/largely crystalline HfO₂ with an oxide layer of 50% Ba and 50% Sr", "family": "dipole layers between amorphous silica and largely crystalline hafnia", "design": {"dopant": "Ba", "codopant": "Sr", "share": 50}, "added_cations_1e14_per_cm2": {"Ba": 3.63, "Sr": 3.63}, "method": "Learned potentials made this structure. NEP89 quenched the two films, and PET-MAD relaxed them, and then, with every mass set to 25 u, melted the middle of the stack at 5000 K, held it at 3200 K for 4.5 ps, cooled it to 1400 K in 9 ps and then to 100 K, and relaxed it. r²SCAN at 500 eV (PAW, Γ point, dipole correction) then relaxed it for up to 12 steps, towards 0.12 eV/Å. Atoms tagged 0 stayed where the potentials put them, and those tagged 2 moved as one body. The undoped stacks' and crystalline oxides' values were calculated beforehand in the DFT code, with the same PAW files. A threshold shift is the vacuum step of a blank, which is the same stack with a layer of HfO₂, less this stack's.", "check_against_measurements": "This method missed its check: for six elements, differences between mean shifts were 0.32 V off, where 0.25 was allowed and predicting no change gives 0.44. That supports a large change's direction, and not its size. The other quantities are unchecked. No measured shift was compared for Ba. Measured with Sr alone, in other stacks: the most negative of five caps of unknown dose (Kirsch et al., Applied Physics Letters, 2008), whose shifts were 0.25 to 0.6 V in size (Sivasubramani et al., VLSI Symposium 2007).", "limits": "There is no silicon channel, gate metal or fixed charge, and the layer was put at the interface by hand. The potentials have no explicit long-range electrostatics. PET-MAD's energies favour large dipoles more than r²SCAN's do, so it probably exaggerates differences between layers. The slab's free faces can set its gap. The melt's height is fixed by an assumed volume for each oxide, which the added thickness mostly repeats.", "note": "This is one small glass. Its step scatters from glass to glass by 0.6 to 1.2 V, depending on the layer, so only the mean of many is a prediction. A state's shares are as the DFT code divides it among the atoms, and another division would give other shares.", "zero_of_the_shifts": "The blank only adds HfO₂ to HfO₂, which should shift nothing, yet its vacuum step lies 0.26 ± 0.05 V from that of the stack with no layer, for an unknown cause. So the zero of these shifts is unsure by about that much, and those from the blank were mostly more negative than the measured ones.", "threshold_shift_of_all_cells_V": {"mean": -1.174, "standard_error": 0.09, "cells": 127, "mean_from_the_stack_with_no_layer": -0.912}, "r2SCAN": {"vacuum_step_hafnia_less_silica_eV": -1.331, "slab_gap_eV": 3.18, "highest_filled_state_shares": {"Si": 0.03, "O": 0.94, "Hf": 0.0, "Ba": 0.02, "Sr": 0.01}, "lowest_empty_state_shares": {"Si": 0.0, "O": 0.41, "Hf": 0.59, "Ba": 0.0, "Sr": 0.0}, "threshold_shift_V": -0.142, "largest_force_left_eV_per_angstrom": 0.107, "dopants": {"Ba": {"effective_coordination_number": 5.65, "oxygen_bond_angstrom": 2.667, "share_of_its_oxygens_on_Si": 0.63, "share_of_its_oxygens_on_Hf": 0.42}, "Sr": {"effective_coordination_number": 5.5, "oxygen_bond_angstrom": 2.543, "share_of_its_oxygens_on_Si": 0.3, "share_of_its_oxygens_on_Hf": 0.75}}, "Si_O_Si_bridges": 43, "oxygens_on_one_Si": 10, "O_O_bonds": 0}, "structure_from_the_learned_potentials": {"cell_angstrom": [10.5, 10.5, 29.0], "elements": "Si Si O O O O O Si O O Si O O O Si O O O Si O O Si Si O O O O Si O O O O Si O Si O Si O Si O O O O O Si O Si Si Si O O Si Si O O O O O O Si O O O O O Si O Si Si O Si O O O O Hf O Hf Hf Hf O O O O O O Hf Hf Hf O O O Hf Hf Hf O O O O O Hf O O O O Hf Hf O O Hf O Hf O O O Hf Hf O O O Hf Hf O O Hf O Hf Hf O Hf O Hf O O O O O O O O O O O O Ba O Sr O O Sr O Sr Ba O O Ba Sr O Ba O", "tags": "0001110101000000110010010001101100011110110111111000000001011011000101102221221221121121121221121121222211112222121212121211112221221111111122221111111111111111", "positions_angstrom": [[7.484, 8.54, 6.056], [7.099, 0.85, 6.045], [1.597, 6.34, 5.714], [4.79, 0.091, 11.56], [7.057, 6.544, 11.74], [8.4, 9.629, 11.699], [4.735, 9.194, 8.723], [1.372, 7.882, 10.741], [6.748, 2.186, 5.178], [0.007, 0.551, 10.984], [2.865, 2.581, 6.181], [6.34, 3.605, 7.289], [8.898, 7.745, 6.103], [1.711, 3.65, 5.744], [1.023, 4.974, 6.355], [5.766, 0.5, 6.944], [2.759, 5.356, 12.522], [8.156, 4.261, 11.682], [5.43, 6.338, 5.82], [4.28, 2.982, 5.541], [6.715, 1.909, 11.549], [6.027, 9.98, 8.195], [9.657, 0.68, 7.875], [10.493, 3.061, 11.216], [5.428, 6.012, 7.435], [2.886, 7.628, 7.671], [1.308, 4.886, 7.957], [3.732, 4.116, 11.954], [1.563, 6.446, 10.04], [9.919, 5.189, 6.164], [6.584, 0.153, 9.54], [10.405, 8.446, 10.55], [6.574, 5.019, 8.072], [10.076, 2.051, 8.669], [5.82, 3.424, 5.748], [1.967, 1.779, 9.972], [5.73, 1.059, 10.669], [5.303, 4.621, 11.974], [1.396, 6.156, 12.955], [6.456, 7.503, 5.39], [4.677, 1.83, 9.65], [9.829, 5.057, 9.775], [7.07, 8.876, 7.604], [1.559, 7.676, 12.33], [6.742, 5.049, 11.282], [6.474, 4.878, 9.664], [9.702, 4.474, 11.278], [5.041, 8.983, 14.714], [9.493, 9.807, 10.577], [3.097, 2.569, 7.781], [2.08, 8.963, 5.585], [1.762, 10.338, 6.415], [2.645, 7.499, 6.066], [8.332, 1.097, 7.065], [2.472, 10.2, 7.859], [7.482, 9.965, 5.244], [10.321, 6.966, 8.114], [2.583, 8.792, 10.119], [4.007, 6.961, 5.377], [0.519, 5.812, 9.004], [3.886, 8.702, 13.654], [2.395, 1.121, 5.66], [9.286, 10.061, 8.975], [3.322, 3.901, 10.358], [0.201, 0.15, 6.744], [9.241, 6.435, 6.993], [7.943, 5.784, 7.684], [0.363, 1.906, 10.143], [3.154, 8.936, 8.593], [0.016, 5.474, 12.28], [3.29, 2.567, 9.4], [5.884, 4.93, 5.092], [5.735, 4.149, 21.891], [5.737, 7.65, 21.885], [8.263, 0.656, 22.086], [8.31, 7.803, 19.566], [8.26, 7.654, 22.083], [4.479, 0.649, 23.469], [5.347, 1.13, 19.79], [9.728, 4.152, 23.481], [3.009, 7.646, 22.076], [0.975, 4.926, 17.933], [3.753, 5.057, 16.92], [0.488, 0.662, 21.887], [2.678, 2.751, 17.573], [7.315, 5.996, 20.312], [4.48, 4.147, 23.474], [8.453, 3.836, 16.745], [10.388, 6.613, 17.306], [5.768, 2.401, 23.849], [9.029, 8.274, 17.669], [0.484, 4.15, 21.898], [9.729, 7.652, 23.47], [0.016, 4.562, 19.743], [3.165, 4.473, 18.772], [3.329, 2.395, 23.903], [3.925, 7.616, 18.277], [1.256, 0.122, 18.937], [0.52, 9.404, 23.832], [4.557, 2.98, 19.388], [1.897, 9.4, 22.364], [0.486, 7.648, 21.887], [3.013, 0.652, 22.078], [3.33, 9.397, 23.89], [8.656, 3.972, 18.817], [10.108, 0.495, 19.857], [6.529, 4.273, 19.543], [6.519, 7.671, 18.387], [8.579, 5.907, 23.902], [9.732, 0.653, 23.472], [5.739, 0.66, 21.889], [1.893, 2.4, 22.377], [5.93, 0.846, 18.02], [5.768, 9.4, 23.836], [6.463, 4.613, 17.517], [7.145, 5.902, 22.374], [10.262, 9.758, 16.661], [8.26, 4.153, 22.094], [9.036, 5.688, 16.183], [3.33, 5.902, 23.9], [5.122, 8.081, 19.857], [7.147, 9.404, 22.373], [1.092, 6.184, 14.501], [9.436, 0.694, 17.945], [5.195, 6.415, 17.292], [4.842, 5.575, 19.386], [4.477, 7.647, 23.464], [1.892, 5.897, 22.376], [8.581, 9.403, 23.901], [0.883, 1.958, 17.626], [0.519, 5.904, 23.848], [7.144, 2.403, 22.379], [3.421, 2.92, 12.981], [9.491, 9.24, 20.259], [5.323, 7.694, 15.764], [6.855, 9.232, 20.291], [0.476, 2.559, 19.646], [1.002, 8.156, 16.757], [4.248, 9.849, 19.812], [6.961, 2.361, 20.299], [8.581, 2.402, 23.908], [5.768, 5.901, 23.841], [0.52, 2.399, 23.851], [3.009, 4.148, 22.092], [2.775, 0.398, 12.917], [4.711, 10.304, 15.647], [5.161, 2.447, 16.491], [1.272, 0.545, 16.232], [9.834, 6.441, 19.282], [7.663, 0.883, 13.436], [6.512, 9.207, 14.039], [7.029, 9.656, 16.765], [8.628, 7.651, 13.523], [7.38, 2.64, 15.624], [9.09, 9.776, 15.157], [2.028, 4.033, 15.194], [3.035, 9.63, 17.458], [1.923, 5.352, 20.205], [5.179, 8.151, 11.504], [10.269, 3.014, 16.386]]}, "structure_after_r2SCAN": {"cell_angstrom": [10.5, 10.5, 29.0], "elements": "Si Si O O O O O Si O O Si O O O Si O O O Si O O Si Si O O O O Si O O O O Si O Si O Si O Si O O O O O Si O Si Si Si O O Si Si O O O O O O Si O O O O O Si O Si Si O Si O O O O Hf O Hf Hf Hf O O O O O O Hf Hf Hf O O O Hf Hf Hf O O O O O Hf O O O O Hf Hf O O Hf O Hf O O O Hf Hf O O O Hf Hf O O Hf O Hf Hf O Hf O Hf O O O O O O O O O O O O Ba O Sr O O Sr O Sr Ba O O Ba Sr O Ba O", "tags": "0001110101000000110010010001101100011110110111111000000001011011000101102221221221121121121221121121222211112222121212121211112221221111111122221111111111111111", "positions_angstrom": [[7.484, 8.54, 6.056], [7.099, 0.85, 6.045], [1.597, 6.34, 5.714], [5.066, 0.15, 11.684], [7.107, 6.339, 11.805], [8.333, 9.369, 11.428], [4.735, 9.194, 8.723], [1.525, 7.831, 10.794], [6.748, 2.186, 5.178], [-0.192, 0.582, 10.991], [2.865, 2.581, 6.181], [6.34, 3.605, 7.289], [8.898, 7.745, 6.103], [1.711, 3.65, 5.744], [1.023, 4.974, 6.355], [5.766, 0.5, 6.944], [2.816, 5.144, 12.518], [8.273, 4.16, 11.702], [5.43, 6.338, 5.82], [4.28, 2.982, 5.541], [6.866, 2.055, 11.305], [6.027, 9.98, 8.195], [9.657, 0.68, 7.875], [10.632, 3.07, 11.192], [5.428, 6.012, 7.435], [2.886, 7.628, 7.671], [1.308, 4.886, 7.957], [3.804, 3.94, 11.878], [1.629, 6.423, 10.03], [9.919, 5.189, 6.164], [6.624, 0.139, 9.516], [10.6, 8.482, 10.597], [6.574, 5.019, 8.072], [10.076, 2.051, 8.669], [5.82, 3.424, 5.748], [1.942, 1.65, 9.93], [5.808, 1.109, 10.64], [5.363, 4.419, 11.945], [1.531, 6.026, 12.979], [6.456, 7.503, 5.39], [4.637, 1.695, 9.631], [9.867, 5.107, 9.827], [7.07, 8.876, 7.604], [1.686, 7.55, 12.38], [6.804, 4.864, 11.292], [6.527, 4.826, 9.658], [9.794, 4.447, 11.298], [5.426, 8.689, 14.328], [9.537, 9.707, 10.484], [3.097, 2.569, 7.781], [2.08, 8.963, 5.585], [1.762, 10.338, 6.415], [2.645, 7.499, 6.066], [8.332, 1.097, 7.065], [2.472, 10.2, 7.859], [7.482, 9.965, 5.244], [10.321, 6.966, 8.114], [2.694, 8.764, 10.151], [4.007, 6.961, 5.377], [0.546, 5.829, 9.01], [4.366, 8.3, 13.206], [2.395, 1.121, 5.66], [9.378, 9.966, 8.889], [3.326, 3.813, 10.302], [0.201, 0.15, 6.744], [9.241, 6.435, 6.993], [7.943, 5.784, 7.684], [0.356, 1.867, 10.141], [3.154, 8.936, 8.593], [0.108, 5.415, 12.345], [3.265, 2.46, 9.386], [5.884, 4.93, 5.092], [6.324, 3.878, 21.356], [6.326, 7.379, 21.35], [8.851, 0.385, 21.55], [8.87, 7.514, 18.95], [8.848, 7.383, 21.547], [5.067, 0.378, 22.933], [5.884, 0.861, 19.283], [10.317, 3.881, 22.945], [3.597, 7.376, 21.54], [1.491, 4.68, 17.394], [4.273, 4.753, 16.456], [1.077, 0.392, 21.352], [3.158, 2.477, 17.202], [7.879, 5.74, 19.781], [5.069, 3.877, 22.939], [8.895, 3.565, 16.253], [10.94, 6.341, 16.614], [6.357, 2.131, 23.313], [9.494, 7.98, 17.02], [1.073, 3.879, 21.362], [10.317, 7.382, 22.934], [0.538, 4.361, 19.184], [3.728, 4.208, 18.327], [3.918, 2.124, 23.368], [4.47, 7.33, 17.777], [1.715, -0.046, 18.539], [1.109, 9.133, 23.296], [5.093, 2.709, 18.956], [2.486, 9.129, 21.829], [1.075, 7.378, 21.352], [3.601, 0.382, 21.543], [3.918, 9.127, 23.354], [9.122, 3.757, 18.313], [10.51, 0.257, 19.413], [7.096, 3.995, 19.049], [7.045, 7.385, 17.85], [9.168, 5.637, 23.367], [10.321, 0.383, 22.937], [6.328, 0.389, 21.354], [2.481, 2.129, 21.842], [6.373, 0.636, 17.481], [6.357, 9.13, 23.301], [6.93, 4.29, 17.019], [7.733, 5.631, 21.839], [10.715, 9.534, 16.159], [8.849, 3.882, 21.559], [9.394, 5.413, 15.68], [3.919, 5.632, 23.365], [5.689, 7.793, 19.344], [7.736, 9.133, 21.837], [1.322, 6.015, 14.557], [9.884, 0.393, 17.478], [5.723, 6.12, 16.794], [5.398, 5.314, 18.902], [5.066, 7.376, 22.929], [2.481, 5.626, 21.841], [9.17, 9.132, 23.365], [1.365, 1.677, 17.222], [1.108, 5.634, 23.313], [7.733, 2.133, 21.844], [3.541, 2.677, 12.824], [10.028, 8.944, 19.697], [5.887, 7.36, 15.248], [7.413, 8.967, 19.741], [0.816, 2.329, 19.148], [1.51, 7.995, 16.346], [4.797, 9.564, 19.341], [7.541, 2.053, 19.764], [9.169, 2.131, 23.373], [6.357, 5.63, 23.305], [1.109, 2.128, 23.316], [3.598, 3.878, 21.556], [3.033, -0.002, 13.09], [4.866, 9.92, 15.259], [5.593, 2.264, 15.976], [1.758, 0.312, 15.77], [10.375, 6.198, 18.658], [8.037, 0.826, 13.056], [6.887, 9.196, 13.81], [7.494, 9.474, 16.291], [8.713, 7.362, 13.477], [7.824, 2.345, 15.129], [9.605, 9.596, 14.619], [2.412, 3.731, 14.903], [3.434, 9.348, 17.154], [2.464, 5.104, 19.686], [5.825, 8.31, 11.106], [10.706, 2.728, 15.985]]}, "run_times": ["melt and quench of 2 cells with the learned potential PET-MAD, 64 runs (160 atoms): 2,020 to 5,320 s each on 4 vCPUs (AMD EPYC, Intel Xeon).", "r²SCAN relaxation, 127 runs (160 atoms): 115 to 1,219 s each on 16 vCPUs (AMD EPYC, Intel Xeon).", "HSE06 single point, 4 runs (160 atoms): 393 to 486 s each on 16 vCPUs (AMD EPYC)."]}